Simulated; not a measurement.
{"formula": "LiBH4", "space_group": "Pnma", "property": "relaxed structure and ground state", "method": {"name": "r²SCAN0", "program": "dft", "in_general": "The crystal is relaxed with density functional theory in a plane-wave PAW code, using r²SCAN0, a hybrid of r²SCAN with a quarter of exact exchange, with spin. DFT starts from a learned potential's guess (PET-MAD or PET-OMat) where that lies near the starting structure, and from the starting structure too where the guess goes far. A few collinear magnetic orders are tried wherever a moment survives, and the relaxation keeps the starting symmetry unless such an order lowers it. All this is at 0 K, for perfectly ordered crystals, without zero-point energy, spin–orbit coupling, a Hubbard U or long-range dispersion forces. Here r²SCAN relaxes each crystal first and searches its magnetic orders. r²SCAN0 then relaxes it again on a coarser k-mesh, and its energy is corrected to the usual mesh by the change that r²SCAN shows between the two. In HSE06, where we tested it, that leaves an error of about 2 meV per atom in an insulator, and up to 20 in a metal. Where both functionals give a crystal no moments and a gap of over 0.15 eV, and r²SCAN shows that the coarser mesh displaces its structure, that is corrected in the same way."}, "values": {"volume_Å3_per_atom": 8.52, "density_g_per_cm3": 0.71, "formation_energy_eV_per_atom": -0.387, "band_gap_eV": 9.44, "least_direct_gap_eV": 9.44, "magnetic_order": "none"}, "structure": {"cell": {"a": 7.192, "b": 4.365, "c": 6.516}, "sites": [["Li", "4c", 0.1565, 0.25, 0.1136], ["B", "4c", 0.3124, 0.25, 0.4243], ["H", "4c", 0.4053, 0.25, 0.2677], ["H", "4c", 0.4121, 0.25, 0.5747], ["H", "8d", 0.2121, 0.0264, 0.4227]], "relaxed_in": "r²SCAN0", "starting_structure": "a calculated one from the Materials Project", "before_relaxation": {"space_group": "Pnma", "cell": {"a": 6.951, "b": 4.338, "c": 6.62}, "sites": [["Li", "4c", 0.1598, 0.25, 0.1091], ["B", "4c", 0.3035, 0.25, 0.4283], ["H", "4c", 0.3998, 0.25, 0.2741], ["H", "4c", 0.4082, 0.25, 0.5756], ["H", "8d", 0.199, 0.0253, 0.4274]]}}, "notes_on_the_results": {"notes": ["Relaxed LiBH₄: space group Pnma, 24 atoms in the primitive cell, 8.52 Å³ per atom, 0.71 g/cm³", "Neighbours: Li has 9 H at 1.97 to 2.27 Å. B has 4 H (3 at 1.21 and 1 at 1.22 Å). H1 has 1 B at 1.22 Å and 2 Li at 1.97 and 2.05 Å. H2 has 1 B at 1.21 Å and 3 Li (1 at 2.14 and 2 at 2.25 Å). H3 has 1 B at 1.21 Å and 2 Li at 1.97 and 2.27 Å. The shortest Li–B distance is 2.31 Å and Li–Li 3.47 Å.", "Formation energy: −0.387 eV per atom, from bcc Li (space group Im-3m), α-rhombohedral B (space group R-3m) and H₂ molecules.", "Magnetism: no moments.", "r²SCAN had relaxed the crystal to 8.57 Å³ per atom.", "Band gap (r²SCAN0): 9.44 eV, direct, at Γ. On this structure r²SCAN's gap is 7.62 eV, and direct."]}, "run_times": {"this_calculation": ["r²SCAN single point, 4 runs (24 atoms): from 4 s (16 k-points) to 10 s (200 k-points) on 4 vCPUs, summing to 26 s.", "r²SCAN relaxation (24 atoms, 48 k-points, 6 steps): 6 s on 16 vCPUs (AMD EPYC).", "r²SCAN0 relaxation (24 atoms, 16 k-points, 5 steps): 51 s on 16 vCPUs (Intel Xeon).", "r²SCAN single point with band energies (24 atoms, 48 k-points, bands at 78 k-points): 4 s on 16 vCPUs (AMD EPYC).", "r²SCAN single point with band energies (24 atoms, 48 k-points, bands at 4 k-points): 4 s on 4 vCPUs (AMD EPYC).", "r²SCAN0 single point with band energies (24 atoms, 45 k-points, bands at 3 k-points): 8 s on 16 vCPUs (AMD EPYC).", "Together these used 20 vCPU-minutes."]}}